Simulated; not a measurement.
{"formula": "RbCO2F", "space_group": "P2_1/m", "property": "refractive index and optical absorption", "method": {"name": "r²SCAN by independent particles, moved to HSE06's gap, without excitons, local fields, phonons or spin–orbit coupling", "program": "dft", "known_error": "In our tests on 54 crystals with direct gaps over 1.2 eV, it missed the refractive index measured below the gap by 3% on average, while Abbe numbers were about a quarter too high, and absorption near the edge was often only half the measured."}, "notes": ["Local fields, which are strong in a molecule or a molecular ion, would lower the index most along its bonds, and can halve the birefringence, though they hardly changed a carbonate's.", "The onsets share the error of HSE06's gap. In our tests on 19 crystals other than halides to which it gave over 6 eV, HSE06 missed the measured gap, mostly an edge of absorption, by 0.65 eV on average, and was usually too narrow.", "The remaining notes are on the crystal's structure and ground state.", "The gap in r²SCAN is typically 20 to 30% too narrow, by our tests."], "structure": {"cell": {"a": 4.685, "b": 5.721, "c": 7.102, "beta": 107.21}, "sites": [["Rb", "2e", 0.0917, 0.25, 0.2752], ["C", "2e", 0.4809, 0.25, 0.7356], ["O", "4f", 0.385, 0.052, 0.6967], ["F", "2e", 0.7972, 0.25, 0.8559]], "relaxed_in": "r²SCAN", "starting_structure": "a calculated one, made by putting other elements into a structure from the Materials Project or the Crystallography Open Database and relaxing it with the learned potential PET-OMat"}, "values": {"refractive_index_at_long_wavelengths": 1.44, "electronic_permittivity": 2.07, "refractive_index_at_589_nm": 1.45, "refractive_index_at_589_nm_by_polarisation": {"at 19° from c": 1.35, "at 36° from a": 1.45, "along b": 1.53}, "birefringence_at_long_wavelengths": 0.166, "birefringence_at_589_nm": 0.175, "abbe_number": 75, "onset_of_direct_absorption_at_1_per_μm_eV": 8.16, "onset_above_band_gap_eV": 1.16, "onset_of_direct_absorption_at_10_per_μm_eV": 8.8, "direct_absorption_at_589_nm_per_μm": 0, "efficiency_of_an_ideal_solar_cell_0.5_μm_thick_by_direct_absorption_percent": 0.0}, "ground_state": {"method": "r²SCAN", "program": "dft", "energy_above_hull_meV_per_atom": 14, "magnetic_order": "none"}, "notes_on_the_results": {"notes": ["Every transition is moved up by 1.20 eV, which makes the least direct gap 7.09 eV, as in HSE06. The band gap in HSE06 is 7.00 eV, and without phonons nothing is absorbed between the two.", "The transition across r²SCAN's least direct gap, at Γ, is weak: its Kane energy 2|p|²/m is 0.02 eV, as a mean over polarisations. The first transition at that point whose mean Kane energy is 1 eV or more lies 1.09 eV higher.", "Direct absorption that is under 1 per μm, but can still matter in a thick piece, begins at the least direct gap of 7.09 eV.", "Some polarisation reaches 1 per μm at 8.14 eV, and at 8.50 eV all of them do, a spread of 0.36 eV. The first polarisation lies at 29° from a and the last at 18° from c, 84° apart.", "Up to 14 eV, the mean ε₂, smoothed by 0.1 eV, has peaks of 5.1 at 9.2 eV, 1.8 at 11.2 eV, 1.2 at 12.6 eV and 1.1 at 13.2 eV."]}, "run_times": {"this_property": ["HSE06 single point with band energies (10 atoms, 36 k-points, bands at 7 k-points): 19 s on 16 vCPUs (Intel Xeon).", "r²SCAN single point with independent-particle optics (10 atoms, 96 k-points, 72 bands, k·p interpolation between the k-points): 54 s on 4 vCPUs (Intel Xeon).", "r²SCAN single point with independent-particle optics (10 atoms, 96 k-points, 1 k-point for the optics, 25 empty bands): 18 s on 4 vCPUs (Intel Xeon).", "Together these used 9.9 vCPU-minutes."]}}